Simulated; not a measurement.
{"title": "Cl₂ breaking the last Si–O back bond of (*O)SiF₃, on α-quartz SiO₂(0001) with 9.7 geminal silanols per nm² (after 1 HF)", "sort": "cleavage of the last back bond", "process": "chemical etching, by neutral molecules or atoms in a vacuum, with no ions, light or solvent", "equation": "(*O)SiF₃ + Cl₂(g) → *OCl + SiClF₃(g)", "notation": "A star marks an atom that is bound to the rest of the solid, a dot a dangling bond, and (g) one molecule or atom in the gas.", "surface": "α-quartz SiO₂(0001) with 9.7 geminal silanols per nm². On the reacting Si atom, F and F took the place of OH and OH. The surface had already been through (*O)₂SiF₂ + HF(g) → (*O)SiF₃ + *OH. Each earlier step gave the lowest such product that a search found, whatever its barrier.", "molecules": ["Cl₂, chlorine"], "series": [{"series": "A molecule breaks one of a surface atom's bonds (the proton's relay: none; the surface: α-quartz SiO₂(0001) with 9.7 geminal silanols per nm²; the site: 1; the bond: to *O (a back bond); the atom's end groups: F₃; the atom's bonds to the solid: 1; the earlier steps: 1 × HF)", "what_changes": "the etchant", "here": "Cl₂"}, {"series": "A molecule breaks one of a surface atom's bonds (the etchant: Cl₂; the proton's relay: none; the atom's end groups: F₃; the atom's bonds to the solid: 1; the earlier steps: 1 × HF; the kind of bond: one to the solid)", "what_changes": "the surface and its site", "here": "α-quartz SiO₂(0001) with 9.7 geminal silanols per nm²; site 1; (*O)SiF₃; bond to *O (a back bond)"}, {"series": "A molecule breaks one of a surface atom's bonds (the etchant: Cl₂; the proton's relay: none; the surface: α-quartz SiO₂(0001) with 9.7 geminal silanols per nm²; the site: 1; the atom's end groups at first: F₂; the kind of bond: one to the solid; the earlier steps' gas: HF)", "what_changes": "the number of earlier steps on that atom", "here": "1, (*O)SiF₃, bond to *O (a back bond)"}], "method": {"slab": "The slab was cut from the bulk crystal, with five planes of Si. Its lowest layers are held at the bulk's places, and their cut bonds are capped with OH. Its top was annealed with the learned potential PET-MAD-S 1.6, and r²SCAN+rVV10 then chose among several forms. For this record DFT relaxed all but the 56 held atoms of the slab's 147 (Si₃₅H₂₇O₈₂F₃), in a periodic cell of 12.88 by 12.88 Å at 120° (1.44 nm²) that is 25 Å high. The cell's sides and the held atoms' places were set beforehand, with our DFT code, another plane-wave PAW code.", "dft": "Plane-wave PAW DFT in VASP 6.6.1, with a cutoff of 500 eV, the Γ point alone, Gaussian smearing of 0.01 eV and a dipole correction. Each gas is one molecule in a box, at the same cutoff. The PAW datasets are VASP's Cl_h, F_GW_new, H_GW, O_GW_new and Si, whose projectors are applied in real space on slabs. Structures were converged on r²SCAN+rVV10's own forces, to 0.03 eV/Å unless a doubt says otherwise, by our optimiser, in which a learned potential only chooses the next point. Each energy is then a single point from a fresh start, with its total moment held at a whole number. Where a closed shell on a slab had orbitals that polarise easily, or a narrow gap, a start with opposed moments was tried too, and a triplet if that won, if the gap was narrow or, in r²SCAN+rVV10, if one atom had filled and empty levels close together. A molecule with a small gap was tried at other total moments. Other methods began from r²SCAN+rVV10's moments, and on a slab kept an open shell's total. The lowest state is given, and that search can miss a lower one. The values in HSE06-D3(BJ), rev-vdW-DF2 and RPBE are such single points on r²SCAN+rVV10's structures, and not those methods' own minima or saddles. RPBE has no dispersion term, so can put a state that dispersion binds, as it does a large adsorbed molecule, far too high. Short launches in RPBE start each run, seed its spins, and print the charges of r²SCAN+rVV10's orbitals, which they then hold still. Their energies and forces, of which VASP can warn, aren't used. HSE06's exact exchange is on VASP's coarser grid (PRECFOCK = Fast), which by an estimate puts about 1% of such cases off by 0.02 to 0.05 eV, or over 10% of a small value.", "search": "Paths were searched with the potential PET-MAD (PET-MAD-S 1.6, learned from r²SCAN without spin), with D3(BJ) added. From 1 choice of reacting atoms it relaxed 151 poses with the bonds half made, tried to climb from 2 of them to saddles, and drove the bonds from 16 other starts, and found 18 paths, repeats included. 5 of the lowest paths were then tried in DFT. The record gives one that runs downhill from the gas if there is one, and otherwise the lowest, preferring those without side reactions. Each saddle has a negative curvature in DFT, and was followed down on both sides. A lower path, or another reaction altogether, may exist. Any barrier between the gas and the path's start wasn't searched for in DFT. Beside those counts, a second search from 21 new starts, with another learned potential, offered DFT two further paths. The path that is given came from it. Paths that begin after some other reaction were refused. The lowest product was also sought by a second search, from new starts.", "clusters": "A value “on a cluster” is the slab's in HSE06-D3(BJ), plus the named method's less HSE06-D3(BJ)'s on H3Cl2F3OSi2, which is cut from each structure around the reacting atoms, with H on its 3 cut bonds. A gas is its own cluster. Those runs are PySCF's, all-electron and scalar-relativistic (X2C), with density fitting and no counterpoise correction. The functionals are in x2c-TZVPPall with added diffuse functions, and the VV10 and rVV10 terms are evaluated on densities that were converged without them. CCSD(T) is on restricted Hartree–Fock orbitals in x2c-TZVPPall, with a frozen core, and without the empty natural orbitals that MP2 and HSE06 hardly fill. MP2 adds those orbitals and the step to x2c-QZVPPall with diffuse functions, without extrapolating. Whatever the cluster leaves out, such as most of a molecule's binding by dispersion, stays the hybrid's. As a test of the cut, the change from r²SCAN+rVV10 to HSE06-D3(BJ) in the barrier differs by 0.02 eV between cluster and slab, or 1% of that value. In six steps of deposition, ωB97M-V's values on a cluster lay a mean 0.07 eV (6%) from its values on the whole slab in our DFT code, mostly binding more, and 0.19 eV (25%) for one adsorption.", "zero_point_terms": "They are harmonic, from the vibrations of 8 atoms at and around the reacting bonds, with all the others held. DFT's are from central differences of 0.03 Å, which soften the turning of an X–H, so that a free H₂'s or HF's reads up to about 200i cm⁻¹. "}, "known_errors": ["Where 17 saddles from the same search were set against experiments, mostly for small molecules on silicon and metals, r²SCAN+rVV10's energy from the gas was off by 0.38 eV on average (70% of their mean size), and too low in 16. Against seven measured activation energies of eliminations from silanes, halodisilanes and germanes in the gas, r²SCAN+rVV10 with zero-point terms was off by 0.18 eV on average (8%), and missed our mark on the changes between like reactions (0.28 eV off, or about 100% of their mean size). On those molecules ωB97M-V (7%) and CCSD(T) (5%) met our marks. The highest step of one atom's removal didn't predict the measured activation energies of eight whole etches of Si and SiO₂, and missed our mark. Three of those, all by halogens or their atoms, had a stage for which no path to a stable product was found, and the other five were off by 0.8 eV on average (about 80%). These checks, and any counts of repeated searches, are from calculations in our DFT code, another code. The quickest 26 of 28 steps that were searched afresh in both codes had the same sort of outcome, though in one a search found only a part of the path. Their r²SCAN+rVV10 barriers and other energies differed by a mean 0.018 eV (under 2%), and by at most 0.05 eV but for two reaction energies (0.13 and 0.28 eV), whose searches probably found different products. The other 2 weren't compared.", "In a random 44 steps with a whole barrier, a harder search from another seed moved that by a mean 0.04 eV (3%), and lowered no highest saddle by over 0.05 eV, but in two it found only a barrier 0.3 or 0.5 eV (5 or 48%) higher. Of eight with a partial or stray path, it lowered one by 1.05 eV (75% of those barriers' mean). Of 11 with no barrier, it gave a saddle in one. ", "Energies are electronic ones, extrapolated to no smearing, with no zero-point, thermal or entropy terms and no spin–orbit coupling. They hold for this slab and coverage, and the slab's size wasn't varied for this case.", "A surface that earlier steps prepared may not be in its lowest form. "], "doubts": ["In this step both of the molecule's halves form new bonds. A step in which one atom is taken and the rest escapes as a radical wasn't searched, and may be easier."], "reacting_bonds": {"mechanism_searched": "The reacting Si atom gains Cl, and the O atom from which it parts gains Cl.", "site_and_mechanism": "directly", "bonds_to_form": ["Si85–Cl148", "O78–Cl149"], "bonds_to_break": ["Cl148–Cl149", "Si85–O78"]}, "outcome": "One saddle was found on the path.", "values": [{"quantity": "barrier", "definition": "The energy of the saddle less that of the path's start.", "eV": {"r²SCAN+rVV10": 2.92, "CCSD(T) on a cluster": 3.58, "HSE06-D3(BJ)": 3.29, "rev-vdW-DF2": 2.75, "RPBE": 3.28, "ωB97M-V on a cluster": 3.65}, "agreement": "The slab's 3 methods with dispersion span 0.54 eV, or 18% of r²SCAN+rVV10's value.", "zero_point_term_to_add_eV": {"r²SCAN+rVV10": 0.0}}, {"quantity": "saddle's energy from the gas", "definition": "The energy of the saddle less that of the reactants apart. It's negative where the saddle lies below the gas's level.", "eV": {"r²SCAN+rVV10": 2.71, "CCSD(T) on a cluster": 3.39, "HSE06-D3(BJ)": 3.08, "rev-vdW-DF2": 2.56, "RPBE": 3.39, "ωB97M-V on a cluster": 3.45}, "agreement": "The slab's 3 methods with dispersion agree on the sign, and span 0.52 eV, or 19% of r²SCAN+rVV10's value. RPBE, without dispersion, has the same sign as r²SCAN+rVV10.", "zero_point_term_to_add_eV": {"r²SCAN+rVV10": 0.01}}, {"quantity": "reverse barrier", "definition": "The energy of the saddle less that of the path's end.", "eV": {"r²SCAN+rVV10": 1.6, "CCSD(T) on a cluster": 2.15, "HSE06-D3(BJ)": 1.93, "rev-vdW-DF2": 1.5, "RPBE": 2.25, "ωB97M-V on a cluster": 2.29}, "agreement": "The slab's 3 methods with dispersion span 0.43 eV, or 27% of r²SCAN+rVV10's value.", "zero_point_term_to_add_eV": {"r²SCAN+rVV10": 0.01}}, {"quantity": "largest rise", "definition": "Each method's own largest rise from one state to a later one, between the reactants and the products, among the states that it calculated. In r²SCAN+rVV10 it's from the path's start to the saddle.", "eV": {"r²SCAN+rVV10": 2.92, "CCSD(T) on a cluster": 3.58, "HSE06-D3(BJ)": 3.29, "rev-vdW-DF2": 2.75, "RPBE": 3.39, "ωB97M-V on a cluster": 3.65}, "agreement": "The slab's 3 methods with dispersion span 0.54 eV, or 18% of r²SCAN+rVV10's value.", "zero_point_term_to_add_eV": {"r²SCAN+rVV10": 0.0}}, {"quantity": "adsorption energy", "definition": "The energy of the path's start less that of the reactants apart. It's negative where the gas binds, before it reacts. Only places near the reacting sites were searched.", "eV": {"r²SCAN+rVV10": -0.22, "CCSD(T) on a cluster": -0.19, "HSE06-D3(BJ)": -0.21, "rev-vdW-DF2": -0.18, "RPBE": 0.1, "ωB97M-V on a cluster": -0.2}, "agreement": "The slab's 3 methods with dispersion agree on the sign, and span 0.04 eV, or 18% of r²SCAN+rVV10's value. RPBE, without dispersion, has the opposite sign to r²SCAN+rVV10.", "zero_point_term_to_add_eV": {"r²SCAN+rVV10": 0.01}}, {"quantity": "reaction energy", "definition": "The energy of the products apart less that of the reactants apart. It's negative where the step releases energy. The surface after was relaxed from this path's end, and may not be in its lowest form.", "eV": {"r²SCAN+rVV10": 1.6, "CCSD(T) on a cluster": 1.66, "HSE06-D3(BJ)": 1.59, "rev-vdW-DF2": 1.45, "RPBE": 0.97, "ωB97M-V on a cluster": 1.6}, "agreement": "The slab's 3 methods with dispersion agree on the sign, and span 0.15 eV, or 9% of r²SCAN+rVV10's value. RPBE, without dispersion, has the same sign as r²SCAN+rVV10.", "zero_point_term_to_add_eV": {"r²SCAN+rVV10": -0.02}}, {"quantity": "reaction energy before anything leaves", "definition": "The energy of the path's end less that of the reactants apart.", "eV": {"r²SCAN+rVV10": 1.11, "CCSD(T) on a cluster": 1.23, "HSE06-D3(BJ)": 1.16, "rev-vdW-DF2": 1.06, "RPBE": 1.14, "ωB97M-V on a cluster": 1.16}, "agreement": "The slab's 3 methods with dispersion agree on the sign, and span 0.10 eV, or 9% of r²SCAN+rVV10's value. RPBE, without dispersion, has the same sign as r²SCAN+rVV10.", "zero_point_term_to_add_eV": {"r²SCAN+rVV10": 0.0}}, {"quantity": "desorption energy of what leaves", "definition": "The energy of the products apart less that of the path's end. It includes the surface's relaxation afterwards, and no barrier to it was searched for.", "eV": {"r²SCAN+rVV10": 0.5, "CCSD(T) on a cluster": 0.42, "HSE06-D3(BJ)": 0.43, "rev-vdW-DF2": 0.39, "RPBE": -0.17, "ωB97M-V on a cluster": 0.44}, "agreement": "The slab's 3 methods with dispersion agree on the sign, and span 0.11 eV, or 22% of r²SCAN+rVV10's value. RPBE, without dispersion, has the opposite sign to r²SCAN+rVV10.", "zero_point_term_to_add_eV": {"r²SCAN+rVV10": -0.02}}], "rate_constants": {"about": "log₁₀ of rates in s⁻¹ over one saddle at one site, by harmonic transition-state theory. Each takes its method's energies, and r²SCAN+rVV10's quantum vibrations of the atoms that the zero-point terms cover, with those under 50 cm⁻¹ raised to that. The spread is that of the methods with dispersion. It isn't the whole error, since tunnelling, other paths, anharmonic motion and the other atoms' entropy are left out. None is given where a barrier is too low for the theory, or from a molecule that the method binds by under 3kT. They haven't been checked against measurements, and aren't rates of growth or etching.", "tables": [{"of": "From the gas over the saddle. It's for a free site and an ideal gas at 1 Torr, and holds while adsorbed molecules mostly desorb again. None is given where they would mostly fill the site.", "rates": [{"celsius": 25, "log10_per_second": {"r²SCAN+rVV10": -44.8, "CCSD(T) on a cluster": -56.3, "HSE06-D3(BJ)": -51.1, "rev-vdW-DF2": -42.4, "RPBE": -56.3, "ωB97M-V on a cluster": -57.4}, "spread_in_decades": 15.0}, {"celsius": 250, "log10_per_second": {"r²SCAN+rVV10": -24.8, "CCSD(T) on a cluster": -31.4, "HSE06-D3(BJ)": -28.5, "rev-vdW-DF2": -23.5, "RPBE": -31.4, "ωB97M-V on a cluster": -32.1}, "spread_in_decades": 8.6}, {"celsius": 600, "log10_per_second": {"r²SCAN+rVV10": -14.1, "CCSD(T) on a cluster": -18.0, "HSE06-D3(BJ)": -16.3, "rev-vdW-DF2": -13.3, "RPBE": -18.0, "ωB97M-V on a cluster": -18.4}, "spread_in_decades": 5.1}]}, {"of": "From the path's start over the saddle. The molecule can desorb instead, so this doesn't rank gases by how readily they react.", "rates": [{"celsius": 25, "log10_per_second": {"r²SCAN+rVV10": -38.3, "CCSD(T) on a cluster": -49.4, "HSE06-D3(BJ)": -44.5, "rev-vdW-DF2": -35.4, "RPBE": null, "ωB97M-V on a cluster": -50.7}, "spread_in_decades": 15.3}, {"celsius": 250, "log10_per_second": {"r²SCAN+rVV10": -17.2, "CCSD(T) on a cluster": -23.5, "HSE06-D3(BJ)": -20.7, "rev-vdW-DF2": -15.5, "RPBE": null, "ωB97M-V on a cluster": -24.2}, "spread_in_decades": 8.7}]}, {"of": "Backwards from the path's end over the saddle. The molecule can desorb instead, so this doesn't rank gases by how readily they react.", "rates": [{"celsius": 25, "log10_per_second": {"r²SCAN+rVV10": -16.0, "CCSD(T) on a cluster": -25.4, "HSE06-D3(BJ)": -21.5, "rev-vdW-DF2": -14.4, "RPBE": null, "ωB97M-V on a cluster": -27.7}, "spread_in_decades": 13.3}, {"celsius": 250, "log10_per_second": {"r²SCAN+rVV10": -4.4, "CCSD(T) on a cluster": -9.7, "HSE06-D3(BJ)": -7.6, "rev-vdW-DF2": -3.5, "RPBE": null, "ωB97M-V on a cluster": -11.1}, "spread_in_decades": 7.6}, {"celsius": 600, "log10_per_second": {"r²SCAN+rVV10": 1.8, "CCSD(T) on a cluster": -1.4, "HSE06-D3(BJ)": -0.1, "rev-vdW-DF2": 2.3, "RPBE": null, "ωB97M-V on a cluster": -2.2}, "spread_in_decades": 4.5}]}]}, "notes": ["A separate search over sites and conformers found no product of this equation alone that lies more than 0.05 eV below this path's."], "states": {"about": "All of these are r²SCAN+rVV10's, unless a key names another method. An atom's number is its place in the cell, and a bonded neighbour is any atom within about 1.3 times the sum of the covalent radii, which at a saddle can be a mere contact. Energies count from the surface before the step, with any arriving gas far away. An imaginary wavenumber is from DFT's curvature along a direction that the optimiser's model gave, so its size is roughly a lower limit. A slab's gap and edges are those of the whole thin slab at its k-points, surface states and underside included, so they aren't the material's own. Where a molecule has no bound empty level, its LUMO is a state of its box. The dipole is the whole cell's, and is positive where its positive end is on top. Bader's charges are from VASP's smooth valence density, in basins that critic2 found, and in tests lay up to 0.23 e from those of our DFT code (about 6% of Si's, and 10% of H's). ", "in_order": [{"state": "the surface before the step", "is": "a minimum", "lengths_Å": {"Si85–O78": 1.58}, "bonded_neighbours_Å": {"O78": "Si85 1.58, Si66 1.62", "Si85": "F145 1.57, F146 1.58, F144 1.60, O78 1.58"}, "bader_charges_e": {"O78": -1.63, "Si85": 3.29}, "gap_eV": {"r²SCAN+rVV10": 6.26, "HSE06-D3(BJ)": 7.45}, "band_edges_from_the_vacuum_eV": {"r²SCAN+rVV10": {"highest_filled": -8.18, "lowest_empty": -1.92}, "HSE06-D3(BJ)": {"highest_filled": -9.12, "lowest_empty": -1.66}}, "dipole_e_Å": -0.07, "angles_deg": {"Si85–O78–Si66": 161}}, {"state": "the arriving gas", "is": "a molecule of Cl₂", "lengths_Å": {"Cl148–Cl149": 1.99}, "bonded_neighbours_Å": {"Cl148": "Cl149 1.99", "Cl149": "Cl148 1.99"}, "bader_charges_e": {"Cl148": 0.0, "Cl149": 0.0}, "homo_lumo_gap_eV": {"r²SCAN+rVV10": 3.5, "HSE06-D3(BJ)": 4.8}}, {"state": "the path's start", "is": "a minimum", "energy_eV": -0.22, "lengths_Å": {"Si85–Cl148": 4.56, "O78–Cl149": 4.71, "Cl148–Cl149": 1.99, "Si85–O78": 1.59}, "bonded_neighbours_Å": {"O78": "Si85 1.59, Si66 1.62", "Si85": "F145 1.57, F146 1.58, F144 1.60, O78 1.59", "Cl148": "Cl149 1.99", "Cl149": "Cl148 1.99"}, "bader_charges_e": {"O78": -1.63, "Si85": 3.29, "Cl148": 0.0, "Cl149": 0.01, "sum over the atoms from the gas": 0.02}, "gap_eV": {"r²SCAN+rVV10": 3.47, "HSE06-D3(BJ)": 4.79}, "dipole_e_Å": -0.01}, {"state": "the saddle", "is": "a saddle", "energy_eV": 2.71, "lengths_Å": {"Si85–Cl148": 3.28, "O78–Cl149": 1.95, "Cl148–Cl149": 2.26, "Si85–O78": 2.5}, "angles_deg": {"Cl149–Cl148–Si85": 40, "O78–Si85–Cl148": 92, "Cl148–Cl149–O78": 172, "Si85–O78–Cl149": 55}, "bonded_neighbours_Å": {"O78": "Si66 1.64, Cl149 1.95", "Si85": "F145 1.55, F146 1.55, F144 1.58, Cl149 2.11", "Cl148": "Cl149 2.26", "Cl149": "O78 1.95, Si85 2.11, Cl148 2.26"}, "bader_charges_e": {"O78": -1.2, "Si85": 3.22, "Cl148": -0.29, "Cl149": -0.09}, "gap_eV": {"r²SCAN+rVV10": 3.33, "HSE06-D3(BJ)": 4.49}, "dipole_e_Å": -0.04}, {"state": "the path's end", "is": "a minimum", "energy_eV": 1.11, "lengths_Å": {"Si85–Cl148": 2.02, "O78–Cl149": 1.68, "Cl148–Cl149": 3.48, "Si85–O78": 4.54}, "bonded_neighbours_Å": {"O78": "Si66 1.67, Cl149 1.68", "Si85": "F146 1.56, F145 1.56, F144 1.58, Cl148 2.02", "Cl148": "Si85 2.02", "Cl149": "O78 1.68"}, "bader_charges_e": {"O78": -1.02, "Si85": 3.22, "Cl148": -0.74, "Cl149": 0.19}, "gap_eV": {"r²SCAN+rVV10": 4.12, "HSE06-D3(BJ)": 5.63}, "dipole_e_Å": 0.13}, {"state": "the surface after the step", "is": "a minimum", "lengths_Å": {"O78–Cl149": 1.68}, "bonded_neighbours_Å": {"O78": "Si66 1.67, Cl149 1.68", "Cl149": "O78 1.68"}, "bader_charges_e": {"O78": -1.02, "Cl149": 0.19}, "gap_eV": {"r²SCAN+rVV10": 4.11, "HSE06-D3(BJ)": 5.6}, "band_edges_from_the_vacuum_eV": {"r²SCAN+rVV10": {"highest_filled": -7.73, "lowest_empty": -3.61}, "HSE06-D3(BJ)": {"highest_filled": -8.56, "lowest_empty": -2.96}}, "dipole_e_Å": 0.1}, {"state": "the leaving gas", "is": "a molecule of SiClF₃", "lengths_Å": {"Si85–Cl148": 2.0}, "bonded_neighbours_Å": {"Si85": "F146 1.57, F144 1.57, F145 1.57, Cl148 2.00", "Cl148": "Si85 2.00"}, "bader_charges_e": {"Si85": 3.22, "Cl148": -0.74}, "homo_lumo_gap_eV": {"r²SCAN+rVV10": 8.68, "HSE06-D3(BJ)": 9.22}}]}, "structures": {"about": "Positions in Å of the reacting groups and the atoms that hold them, with the vacuum along +z. The minima and saddles are r²SCAN+rVV10's. The slab is periodic in its plane, so two bonded atoms may be printed a cell apart.", "the path's start": "Si66 4.15 0.95 12.49; O78 3.81 -0.04 13.73; Si85 2.98 -0.85 14.82; F144 3.97 -0.98 16.07; F145 2.73 -2.36 14.47; F146 1.77 -0.09 15.47; Cl148 1.46 1.92 18.10; Cl149 3.44 1.99 17.96", "the saddle": "Si66 4.16 0.87 12.53; O78 3.93 -0.23 13.72; Si85 2.68 -1.74 15.26; F144 3.92 -2.14 16.16; F145 2.78 -2.58 13.97; F146 1.36 -2.02 16.04; Cl148 1.72 0.76 17.16; Cl149 2.90 0.36 15.27", "the path's end": "Si66 4.18 0.93 12.44; O78 4.04 -0.33 13.53; Si85 2.78 -2.70 17.18; F144 4.13 -2.91 16.38; F145 1.56 -2.41 16.25; F146 2.51 -3.93 18.11; Cl148 3.06 -1.08 18.34; Cl149 3.55 0.06 15.09"}, "run_times": ["search for the lowest product with the learned potential PET-MAD and D3(BJ), 2 runs (147 to 149 atoms): 362 to 991 s each on 16 vCPUs (AMD EPYC).", "relaxations with the learned potential PET-MAD and D3(BJ) (147 atoms): 961 s on 8 vCPUs (AMD EPYC).", "search for the step's paths with the learned potential PET-MAD and D3(BJ) (149 atoms): 2,975 s on 16 vCPUs (AMD EPYC).", "starts for a second search with the learned potential PET-MAD and D3(BJ) (149 atoms): 717 s on 8 vCPUs (AMD EPYC).", "searches for saddles and their ends with a learned potential, and not DFT (149 atoms): 133 s on one shared H100.", "single points on a second search's paths with the learned potential PET-MAD and D3(BJ) (149 atoms): 229 s on 4 vCPUs (AMD EPYC).", "first guesses at the step's saddles with the learned potential PET-MAD and D3(BJ) (149 atoms): 416 s on 16 vCPUs (AMD EPYC).", "relaxations with a learned potential, and not DFT (144 atoms): 16 s on one shared H100.", "checks of the proposed structures with the learned potential PET-MAD and D3(BJ) (149 atoms): 61 s on 8 vCPUs (AMD EPYC).", "single points of a molecule or a capped cluster in HSE06-D3(BJ), ωB97M-V, r²SCAN+rVV10, in a triple-zeta basis, in PySCF, 7 runs (2 to 11 atoms): 11 to 84 s each on 8 vCPUs (Intel Xeon).", "CCSD(T) of a molecule or a capped cluster in a triple-zeta basis, with MP2 in a quadruple-zeta one, in PySCF, 4 runs (2 to 9 atoms): 8 to 77 s each on 8 vCPUs (Intel Xeon).", "CCSD(T) of a molecule or a capped cluster in a triple-zeta basis, with MP2 in a quadruple-zeta one, in PySCF, 3 runs (11 atoms): 256 to 455 s each on 16 vCPUs (AMD EPYC, Intel Xeon)."]}